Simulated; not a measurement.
{"property": "core-level binding energies and their shifts (XPS)", "surface": "amorphous HfO₂ with 6.7 F per nm²", "species": "BCl3 (boron trichloride), adsorbed whole. 2 of its Cl are each bonded to 1 Hf of the surface; its B is bonded to 1 O of the surface.", "structure_from": "r²SCAN+rVV10 in our DFT code relaxed it, after a search with a learned potential. It's the lowest structure found in which the adsorbate stays whole, and its reactions, which may lead lower, weren't searched for. In that functional it lies at -1.52 eV from the clean slab and the free adsorbate.", "series": ["Core levels after adsorption of chlorinating gases on amorphous HfO₂ with 6.7 F per nm², changing the gas", "Core levels after adsorption of BCl3 on amorphous HfO₂, changing how the surface is ended"], "slab": "The slab was cut from a glass that the learned potential PET-MAD-S 1.6 quenched from the melt, and that r²SCAN+rVV10 relaxed to zero stress. Its lower part is held, and carries three split water molecules. That potential placed the water, and annealed the slab, and r²SCAN+rVV10 then chose among several forms. The top's F atoms took the places of the hydroxyls from four split water molecules. Here its cell has 55 O, 28 Hf, 8 F, 6 H, B and 3 Cl in all, on 1.19 nm², which makes 0.84 of the added species per nm². This is one patch of 1.2 nm² of one glass, whose sites differ from each other and from other patches'. The clean face is metastable, as a rearranged form of a slab of 97 atoms lies about 0.3 eV lower in r²SCAN+rVV10.", "definition": "A binding energy is the energy that takes one electron out of that atom's core shell, with the other electrons relaxed and the nuclei held, as in the main line of an X-ray photoelectron spectrum (XPS). It counts from the clean face's vacuum level, with the substrate's own lines held where they are on the clean face, as spectra are aligned in practice. A measured spectrum counts from the sample's Fermi level, and so lies several eV lower, so it's the distances between the lines here, the substrate's included, that compare with one. A shift is this line less the other, so that a positive one is a higher binding energy. Its initial-state part is the change in the depth of the shell's Kohn–Sham level without a hole, and its final-state part is the rest, which is negative where the hole is better screened. Satellites, multiplets and vibrations are left out.", "method": "Plane-wave PAW DFT in VASP 6.6.1, in r²SCAN, HSE06 and PBEsol, all on that one structure, with a cutoff of 450 eV, real-space projectors, Gaussian smearing of 0.05 eV, the Γ point, and the Coulomb kernel cut off across the vacuum. The PAW files are O, Hf_sv_GW, F, H, B and Cl_GW. Each energy is the difference of two self-consistent total energies, with and without the hole (ΔSCF). The hole is spherical and has no spin, and the rest of the core is frozen. The runs have no spin. The electron leaves the slab. Our own classical correction turns the thin slab, with a hole in every cell, into a thick solid with one hole. It treats the hole as a charge in a layered dielectric (after Komsa and Pasquarello, Phys. Rev. Lett. 110, 095505, 2013), whose permittivity is the slab's own answer to a field in r²SCAN. With a hole the bands' fillings are held, with few or no empty bands, so VASP's warnings of too few bands and of their order are expected. The energy is minimised until a step gains under 3 meV, or for at most 16 steps (twice, if those still gain over 30), in PBEsol from the ground state's orbitals, and then in each other functional from the last one's. That aims at the state which grows out of the ground state, though where the hole pulls an empty level down, electrons can drift into it. Charges are Bader's, from critic2, and count the hole's own. They're only a rough guide to a shift, since a hole makes its atom's basin swell, and the border between two atoms of one element moves easily. So a species' gain of Bader electrons overstates what the hole draws from the slab, most of all where its atom is bonded to the surface. A bond here is a distance within about 0.4 Å of the sum of two covalent radii.", "scale": "The calculation gives only differences, so each functional is made to match one measured line of each element, which no shift depends on: B 1s at 199.98 eV in BCl3 gas (as given by Beach, 1985); Cl 2p3/2 at 207.39 eV in HCl gas (as given by Beach, 1985); Hf 4f7/2 at 14.2 eV from the Fermi level in hafnium (as given by the X-Ray Data Booklet), with HSE06 made to match r²SCAN on HfCl4 gas instead; O 1s at 539.9 eV in H2O gas (as given by Ozaki et al., 2016). ", "known_errors": "Our lab check was on OH, water and small molecules on oxides, half of them on TiO₂. r²SCAN missed 14 measured shifts between two lines of one element in one sample by 0.30 eV on average, or 11% of their mean size (HSE06 by 0.31 eV and PBEsol by 0.29 eV), and by 1.1 at most, and had the right sign in 14 of the 14 of 0.2 eV or more. It missed 4 distances between lines of unlike elements by 0.34 eV on average, or 0.16% (HSE06 by 0.26 eV and PBEsol by 0.53 eV), and by 0.5 at most. That met our own marks. It had no case like this one, with such a species on this sort of substrate, so these values' errors may be larger. A transition metal's own line in a compound is less sure: r²SCAN missed 6 measured shifts of Ti, Cr, Fe and Co between gases by 0.45 eV on average, or 18% (HSE06 by 0.30 eV). The scale of Hf is set in a metallic crystal, and carries over to other materials less well. On such scales r²SCAN's binding energies of gases were off from measurements by -0.1 to +0.1 eV for Sn, -1.2 to -0.3 eV for Ti, -1.1 to -0.3 eV for Cr, +0.3 to +0.4 eV for Fe and +0.2 to +0.9 eV for Co (at most 0.3%), and no other element was tested. A distance between such a line and another element's has that error too, and shifts between like compounds should be surer. On the molecules by which we chose the PAW files, r²SCAN's shifts differed on average from those of all-electron PySCF, whose whole core relaxes, by 0.10 eV for B (3%; 5 molecules; 0.12 eV in the final-state part alone), 0.09 eV for Cl (3%; 7 molecules; 0.03 eV in the final-state part alone), 0.04 eV for Hf (2%; 3 molecules; 0.25 eV in the final-state part alone) and 0.03 eV for O (2%; 8 molecules; 0.05 eV in the final-state part alone). In tests on a few insulators and semiconductors, a line moved by 0.03 eV on average and 0.16 at most with the holes twice as far apart, at the same coverage (21 holes, in PBEsol); by 0.03 eV on average and 0.10 at most with a thicker slab (9 holes, in PBEsol); by 0.01 eV on average and 0.08 at most with a finer k-mesh (15 holes, in PBEsol); by 0.03 eV on average and 0.13 at most with a cutoff of 600 eV and exact projectors (9 holes, in r²SCAN). Between our thin slabs of one compound, the distance of the substrate's own lines from each other varies by up to about 0.4 eV (0.7 in SrTiO₃). No shift of a surface species from a free molecule was checked against measurements, and such a one also has the error of the face's vacuum level. The lines are for this coverage, and include the field of the species in the other cells. In three PBEsol tests outside metals, a quarter of the coverage moved a line by 0.14 to 0.37 eV, or 14 to 27% of the species' change to the vacuum level. A line also depends on its structure: bonds 0.02 Å shorter moved one molecule's Hf 4f by 0.22 eV.", "substrate": {"about": "Its own lines are of a hole on one atom near the clean slab's middle, which is only 7 Å under its outermost atoms, moved by their initial-state shifts to the mean of that element's atoms there.", "binding_energy_eV": {"Hf 4f7/2": {"r²SCAN": 21.88, "HSE06": 21.89, "PBEsol": 21.55}, "O 1s": {"r²SCAN": 535.63, "HSE06": 535.63, "PBEsol": 535.78}}, "standard_deviation_of_those_atoms'_levels_in_r²SCAN_eV": {"Hf": 0.26, "O": 0.31}, "electronic_permittivity_in_the_slab's_middle_in_r²SCAN": 4.3, "change_of_the_vacuum_level_from_the_clean_face's_in_r²SCAN_eV": 0.44}, "lines": [{"line": "B 1s", "atom": "B1", "which_is": "B in BCl3, bonded to 3 Cl, and to O of the surface", "atoms_like_it_with_itself": 1, "bond_lengths_ang": {"Cl": [1.79, 1.87, 1.97], "surface O": [1.45]}, "height_over_the_clean_face's_outermost_heavy_atom_ang": -1.5, "binding_energy_eV": {"r²SCAN": 198.56, "HSE06": 198.53, "PBEsol": 198.55}, "shifts": [{"from": "free BCl3's B bonded to 3 Cl", "eV": {"r²SCAN": -1.42, "HSE06": -1.45, "PBEsol": -1.43}, "initial-state_part_in_r²SCAN_eV": 0.0, "final-state_part_in_r²SCAN_eV": -1.42}], "in_r²SCAN": {"bader_charge_without_and_with_the_hole_e": [2.13, 0.97], "species'_gain_of_bader_electrons_with_the_hole": 0.48, "correction_for_the_hole's_images_already_included_eV": 2.62}}, {"line": "Cl 2p3/2", "atom": "Cl2", "which_is": "Cl in BCl3, bonded to B, and to Hf of the surface", "atoms_like_it_with_itself": 1, "bond_lengths_ang": {"B": [1.87], "surface Hf": [3.0]}, "height_over_the_clean_face's_outermost_heavy_atom_ang": -0.9, "binding_energy_eV": {"r²SCAN": 204.81, "HSE06": 204.83, "PBEsol": 204.81}, "shifts": [{"from": "free BCl3's Cl bonded to B", "eV": {"r²SCAN": -2.07, "HSE06": -2.06, "PBEsol": -2.06}, "initial-state_part_in_r²SCAN_eV": -0.53, "final-state_part_in_r²SCAN_eV": -1.54}], "in_r²SCAN": {"bader_charge_without_and_with_the_hole_e": [-0.7, 0.03], "species'_gain_of_bader_electrons_with_the_hole": 0.17, "correction_for_the_hole's_images_already_included_eV": 2.67}}, {"line": "Cl 2p3/2", "atom": "Cl3", "which_is": "Cl in BCl3, bonded to B, and to Hf of the surface", "atoms_like_it_with_itself": 1, "bond_lengths_ang": {"B": [1.97], "surface Hf": [2.62]}, "height_over_the_clean_face's_outermost_heavy_atom_ang": -1.0, "binding_energy_eV": {"r²SCAN": 205.1, "HSE06": 205.15, "PBEsol": 205.09}, "shifts": [{"from": "free BCl3's Cl bonded to B", "eV": {"r²SCAN": -1.78, "HSE06": -1.75, "PBEsol": -1.78}, "initial-state_part_in_r²SCAN_eV": -0.17, "final-state_part_in_r²SCAN_eV": -1.61}], "in_r²SCAN": {"bader_charge_without_and_with_the_hole_e": [-0.67, 0.04], "species'_gain_of_bader_electrons_with_the_hole": 0.19, "correction_for_the_hole's_images_already_included_eV": 2.65}}, {"line": "Cl 2p3/2", "atom": "Cl4", "which_is": "Cl in BCl3, bonded to B", "atoms_like_it_with_itself": 1, "bond_lengths_ang": {"B": [1.79]}, "height_over_the_clean_face's_outermost_heavy_atom_ang": -0.9, "binding_energy_eV": {"r²SCAN": 204.55, "HSE06": 204.56, "PBEsol": 204.55}, "shifts": [{"from": "free BCl3's Cl bonded to B", "eV": {"r²SCAN": -2.32, "HSE06": -2.34, "PBEsol": -2.31}, "initial-state_part_in_r²SCAN_eV": -1.0, "final-state_part_in_r²SCAN_eV": -1.32}], "in_r²SCAN": {"bader_charge_without_and_with_the_hole_e": [-0.7, 0.04], "species'_gain_of_bader_electrons_with_the_hole": 0.15, "correction_for_the_hole's_images_already_included_eV": 2.69}}, {"line": "Hf 4f7/2", "atom": "Hf5", "which_is": "surface Hf bonded to 7 O, and to Cl of the species", "atoms_like_it_with_itself": 1, "bond_lengths_ang": {"O": "2.05 to 2.29", "species Cl": [3.0]}, "height_over_the_clean_face's_outermost_heavy_atom_ang": -3.8, "binding_energy_eV": {"r²SCAN": 22.58, "HSE06": 22.6, "PBEsol": 22.18}, "shifts": [{"from": "the substrate's own line", "eV": {"r²SCAN": 0.7, "HSE06": 0.71, "PBEsol": 0.63}, "initial-state_part_in_r²SCAN_eV": 0.76, "final-state_part_in_r²SCAN_eV": -0.06}], "in_r²SCAN": {"bader_charge_without_and_with_the_hole_e": [2.65, 2.76], "correction_for_the_hole's_images_already_included_eV": 2.35}}, {"line": "O 1s", "atom": "O6", "which_is": "surface O bonded to 3 Hf, and to B of the species", "atoms_like_it_with_itself": 1, "bond_lengths_ang": {"Hf": [2.23, 2.27, 2.36], "species B": [1.45]}, "height_over_the_clean_face's_outermost_heavy_atom_ang": -3.0, "binding_energy_eV": {"r²SCAN": 537.42, "HSE06": 537.45, "PBEsol": 537.47}, "shifts": [{"from": "the substrate's own line", "eV": {"r²SCAN": 1.79, "HSE06": 1.82, "PBEsol": 1.69}, "initial-state_part_in_r²SCAN_eV": 1.32, "final-state_part_in_r²SCAN_eV": 0.47}], "in_r²SCAN": {"bader_charge_without_and_with_the_hole_e": [-1.51, -0.91], "correction_for_the_hole's_images_already_included_eV": 2.46}}, {"line": "Hf 4f7/2", "atom": "Hf7", "which_is": "surface Hf bonded to 5 O and F, and to Cl of the species", "atoms_like_it_with_itself": 1, "bond_lengths_ang": {"O": [1.98, 2.02, 2.07, 2.36, 2.53], "F": [2.1], "species Cl": [2.62]}, "height_over_the_clean_face's_outermost_heavy_atom_ang": -3.3, "binding_energy_eV": {"r²SCAN": 22.72, "HSE06": 22.76, "PBEsol": 22.32}, "shifts": [{"from": "the substrate's own line", "eV": {"r²SCAN": 0.84, "HSE06": 0.87, "PBEsol": 0.77}, "initial-state_part_in_r²SCAN_eV": 0.79, "final-state_part_in_r²SCAN_eV": 0.05}], "in_r²SCAN": {"bader_charge_without_and_with_the_hole_e": [2.63, 2.75], "correction_for_the_hole's_images_already_included_eV": 2.37}}], "agreement_of_the_functionals": {"shifts_whose_sign_they_agree_on": 7, "shifts_whose_sign_they_disagree_on": 0, "their_mean_span": "0.06 eV, or 4% of the shifts' mean size"}, "clean_face's_top_atoms'_binding_energies_in_r²SCAN_eV": ["Hf bonded to 5 O and F, 3.2 Å deep: 22.53", "O bonded to 3 Hf, 2.7 Å deep: 535.73", "Hf bonded to 6 O and F, 3.5 Å deep: 22.35", "Hf bonded to 5 F and O, 1.8 Å deep: 23.44", "Hf bonded to 3 O and 4 F, 2.7 Å deep: 22.87", "Hf bonded to 4 O and 2 F, 3.4 Å deep: 22.77"], "structure": {"about": "In Å, with z along the outward normal. The atoms with lines are numbered, and the rest of the species and the slab's nearest atoms follow.", "cell_ang": [[11.045, 0.0, 0.0], [-0.301, 10.819, 0.0], [0.0, 0.0, 23.0]], "atoms": ["B1 0.00 0.00 0.00", "Cl2 -0.33 -1.72 0.66", "Cl3 -1.49 1.15 0.58", "Cl4 1.49 0.71 0.70", "Hf5 0.38 -2.15 -2.23", "O6 -0.12 -0.08 -1.44", "Hf7 -2.40 0.46 -1.77", "O -3.12 -0.24 -3.47", "O -1.30 1.86 -2.72", "O -0.29 -3.93 -1.46", "O -3.68 2.07 -2.05", "F -4.03 0.22 -0.48", "O 1.62 -0.78 -3.31", "O 2.26 -2.09 -1.21", "O -0.36 -2.59 -4.23", "O -1.82 -1.97 -2.15", "Hf 0.66 1.21 -3.09", "O 1.66 -3.82 -3.11", "O 2.53 1.33 -2.12", "F 4.27 0.12 -0.46", "F -7.22 2.74 -0.20", "Hf -2.27 -4.08 -1.82", "Hf -2.69 3.32 -3.46", "O -0.18 0.31 -4.76", "Hf 3.21 -3.85 -1.66", "O -5.71 0.31 -2.56", "Hf -5.50 1.72 -1.12", "Hf 0.53 -5.58 -2.47", "Hf -2.37 -1.95 -4.30", "Hf 3.47 -0.58 -2.32", "Hf 1.11 -3.83 -5.23"]}, "run_times": ["the ground state of a slab in VASP, in PBEsol and then r²SCAN and then HSE06, with its answer to a field (101 atoms): 2,497 s on 16 vCPUs (AMD EPYC).", "a core hole of a slab in VASP, in PBEsol and then r²SCAN and then HSE06, 7 runs (101 atoms): 1,192 to 2,055 s each on 16 vCPUs (AMD EPYC, Intel Xeon)."]}